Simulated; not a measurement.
{"material": "amorphous Ge₂₁S₇₉", "family": "infrared chalcogenide glasses", "design": {"base": "S", "second": "Ge", "second_percent": 21, "third": null, "third_percent": 0, "fourth": null, "fourth_percent": 0}, "nominal_atomic_percent": {"Ge": 21.0, "S": 79.0}, "method": "One cell of this glass, which learned potentials quenched from the melt and DFT then relaxed. One cell's values scatter about the glass's. The melts were cooled under a load, which was chosen to bring six trial glasses near their measured densities. So fast a quench leaves more disorder than a real glass has, and the composition may really crystallise or unmix. VASP then calculated the cells in r²SCAN+rVV10 at one k-point, without spin. A learned potential proposes how the ions follow a strain or a field, and directions in which it slides are pinned. That can leave one cell's modulus a fifth too high. The moduli are Voigt's averages, an upper bound. Neighbours are counted within 0.4 Å of the sum of their covalent radii but not across four-membered rings, and their means are over the atoms. The mean bond length averages each kind of bond's median. The formation energy is from the elements' crystals and molecules, with no correction. The electrons' responses are plain r²SCAN's. The spectrum is of independent electrons on a finer mesh, with the empty bands raised by HSE06's shift. Tauc's line is fitted where α is 100,000 to 400,000 per cm. The index is at 1550 nm, from that spectrum alone. The index leaves out the defects' absorption, below the Tauc gap or under 0.25 eV in r²SCAN. A nearly gapless cell's index can be a fifth from the others'.", "check_against_measurements": {"summary": "Against measurements on chalcogenide films and glasses, this method's mean error, and its root-mean-square error in a change, were: density 3% low and 4% (32 cases, and 1 with no value); Young's modulus 14% low and 20% (32 cases); index 7% high and 11% (18 cases); dielectric constant κ 4% high and 24% (8 cases, and 2 with no value); Tauc gap 22% low and 29% (27 cases). Over amorphous materials of all sorts, they were 1% high and 2% for 50 bond lengths, and 1% high and 13% for 53 coordination numbers. Between like materials the Tauc gap did no better than predicting no change. There were too few cases to judge dielectric constant κ. No formation energy or thermal conductivity was compared.", "properties": {"density": {"bar": "met", "least_change_taken_as_resolved": "10%"}, "Young's modulus": {"bar": "missed, with an error in a change of 20%, against a bar of 13% and 44% for predicting no change", "least_change_taken_as_resolved": "22%"}, "refractive index": {"bar": "missed, with an error in a change of 11%, against a bar of 3.5% and 22% for predicting no change", "least_change_taken_as_resolved": "13%"}, "mean bond length": {"bar": "missed, with an error in a change of 2.7% among films, against a bar of 2% and 22% for predicting no change", "least_change_taken_as_resolved": "4%"}, "mean coordination number": {"bar": "missed, with an error in a change of 13% (15% among films), against a bar of 10% and 69% for predicting no change", "least_change_taken_as_resolved": "17%"}}, "failed": {"Tauc gap, between like materials": "an error in a change of 29%, against a bar of 9% and 24% for predicting no change"}}, "atoms_in_the_cell": {"Ge": 21, "S": 79}, "density_g_per_cm3": 2.407, "youngs_modulus_gpa": 11.014, "mean_coordination": 2.42, "mean_bond_length_angstrom": 2.181, "formation_energy_ev_per_atom": -0.161, "bulk_modulus_gpa": 9.699, "shear_modulus_gpa": 4.201, "failures": [], "structure_from_the_learned_potential": {"cubic_cell_side_angstrom": 14.061, "positions_angstrom": {"Ge": [[13.42, 0.697, 11.236], [3.633, 0.186, 3.161], [12.785, 11.536, 12.19], [5.958, 1.91, 12.553], [10.352, 9.737, 13.782], [5.032, 11.597, 9.497], [0.567, 5.4, 3.463], [7.324, 9.075, 0.793], [2.093, 12.324, 11.806], [11.321, 13.671, 4.717], [13.572, 11.452, 6.063], [13.981, 5.846, 11.745], [2.578, 6.161, 9.879], [5.401, 4.821, 11.32], [11.453, 3.583, 11.842], [8.631, 3.731, 12.492], [10.358, 10.516, 5.679], [1.198, 6.218, 6.683], [4.053, 13.447, 0.361], [3.124, 11.551, 6.759], [12.837, 8.168, 5.13]], "S": [[2.188, 12.586, 3.845], [0.143, 3.238, 3.956], [3.084, 11.562, 13.654], [7.363, 11.269, 0.332], [11.775, 11.023, 7.327], [10.622, 8.359, 5.247], [5.146, 8.587, 0.601], [7.174, 6.653, 7.321], [6.144, 1.475, 5.83], [10.589, 11.761, 3.853], [5.236, 13.719, 5.534], [3.724, 13.725, 6.986], [9.148, 8.654, 8.931], [7.723, 11.546, 11.355], [13.823, 1.249, 9.082], [13.656, 7.693, 7.161], [11.255, 1.043, 2.967], [11.411, 9.827, 11.835], [6.703, 9.05, 4.043], [9.949, 3.484, 4.731], [13.853, 10.016, 4.369], [8.807, 8.191, 13.438], [7.195, 10.932, 4.65], [7.434, 5.501, 11.874], [1.276, 0.278, 12.279], [1.534, 4.372, 12.24], [2.153, 6.329, 4.682], [10.763, 0.277, 8.132], [0.882, 7.434, 10.512], [9.379, 11.649, 0.468], [5.019, 6.549, 0.434], [8.314, 5.038, 7.969], [13.445, 13.564, 5.333], [4.368, 6.759, 11.065], [5.234, 13.908, 12.604], [3.122, 6.517, 7.777], [4.462, 10.167, 7.869], [1.106, 3.036, 5.756], [3.259, 12.865, 9.972], [5.318, 13.135, 2.162], [3.917, 2.392, 3.669], [12.81, 2.145, 12.819], [5.389, 3.468, 9.526], [0.832, 7.055, 0.498], [13.103, 6.673, 13.615], [11.817, 13.211, 11.13], [4.485, 2.684, 5.589], [7.35, 5.274, 4.3], [9.7, 2.766, 10.786], [8.191, 8.453, 2.749], [4.809, 5.631, 2.247], [12.745, 6.576, 3.554], [6.665, 2.119, 10.393], [1.087, 11.355, 7.637], [1.365, 5.283, 1.367], [3.405, 11.128, 4.577], [12.482, 4.93, 10.41], [9.354, 5.231, 3.836], [2.62, 0.84, 1.206], [10.277, 7.07, 9.559], [9.478, 1.969, 3.392], [13.492, 10.07, 0.795], [6.625, 13.057, 8.842], [11.733, 9.219, 1.429], [9.958, 0.549, 6.292], [8.22, 11.879, 9.401], [10.403, 4.612, 13.525], [7.212, 7.922, 8.936], [4.499, 3.527, 12.918], [8.239, 10.726, 6.402], [2.009, 4.041, 10.27], [6.451, 4.459, 2.619], [13.048, 12.016, 0.306], [11.976, 1.936, 8.533], [6.026, 10.372, 11.106], [0.119, 4.27, 7.04], [7.735, 2.205, 13.839], [0.592, 10.797, 11.233], [10.218, 5.775, 7.921]]}}, "structure_relaxed_by_dft": {"cubic_cell_side_angstrom": 14.094, "positions_angstrom": {"Ge": [[13.546, 0.783, 11.376], [3.656, 0.1, 3.299], [12.848, 11.646, 12.309], [6.001, 1.948, 12.606], [10.307, 9.807, 13.749], [5.025, 11.63, 9.556], [0.61, 5.457, 3.281], [7.273, 9.154, 0.685], [2.134, 12.396, 11.899], [11.298, 13.686, 4.879], [13.555, 11.422, 6.11], [14.081, 5.932, 11.605], [2.657, 6.183, 9.739], [5.44, 4.805, 11.245], [11.544, 3.68, 11.801], [8.693, 3.789, 12.452], [10.334, 10.453, 5.646], [1.198, 6.19, 6.56], [4.098, 13.47, 0.452], [3.049, 11.472, 6.866], [12.871, 8.176, 5.016]], "S": [[2.17, 12.55, 3.934], [0.189, 3.289, 3.771], [3.173, 11.585, 13.708], [7.34, 11.36, 0.284], [11.748, 10.889, 7.329], [10.645, 8.324, 5.083], [5.138, 8.551, 0.41], [7.161, 6.723, 7.506], [6.084, 1.341, 5.929], [10.567, 11.82, 3.904], [5.144, 13.666, 5.601], [3.682, 13.646, 7.104], [9.213, 8.766, 8.975], [7.768, 11.688, 11.335], [13.97, 1.299, 9.218], [13.678, 7.662, 7.049], [11.156, 1.127, 3.228], [11.444, 9.97, 11.845], [6.611, 9.125, 3.909], [9.516, 3.278, 5.135], [13.847, 10.081, 4.332], [8.747, 8.283, 13.328], [7.19, 10.941, 4.628], [7.474, 5.518, 11.77], [1.33, 0.307, 12.464], [1.599, 4.473, 12.151], [2.173, 6.356, 4.557], [11.052, 0.038, 8.296], [0.956, 7.493, 10.319], [9.35, 11.668, 0.545], [5.247, 6.505, 0.344], [8.331, 5.124, 8.13], [13.438, 13.566, 5.466], [4.45, 6.771, 10.932], [5.298, 13.96, 12.742], [3.163, 6.442, 7.605], [4.355, 10.097, 8.05], [1.172, 3.071, 5.559], [3.296, 12.976, 10.066], [5.324, 13.069, 2.276], [3.947, 2.322, 3.726], [12.93, 2.325, 12.869], [5.442, 3.354, 9.525], [0.892, 7.165, 0.333], [13.204, 6.823, 13.458], [11.883, 13.386, 11.329], [4.528, 2.672, 5.647], [7.294, 5.507, 4.448], [9.797, 2.771, 10.787], [8.094, 8.469, 2.635], [4.837, 5.657, 2.192], [12.818, 6.633, 3.383], [6.759, 2.091, 10.453], [1.003, 11.267, 7.718], [1.423, 5.38, 1.179], [3.358, 11.068, 4.679], [12.569, 4.974, 10.3], [9.264, 5.107, 4.206], [2.643, 0.783, 1.331], [10.373, 7.175, 9.563], [9.283, 1.825, 3.696], [13.452, 10.029, 0.794], [6.597, 13.037, 8.755], [11.653, 9.258, 1.391], [9.984, 0.317, 6.601], [8.234, 11.946, 9.379], [10.462, 4.761, 13.436], [7.277, 8.035, 9.08], [4.526, 3.564, 12.902], [8.201, 10.587, 6.374], [2.069, 4.08, 10.189], [6.401, 4.541, 2.807], [13.114, 12.025, 0.408], [12.083, 1.838, 8.666], [6.09, 10.467, 11.164], [0.138, 4.23, 6.892], [7.8, 2.309, 13.866], [0.609, 10.886, 11.328], [10.225, 5.87, 7.953]]}}, "run_times": ["melt and quench on a learned NEP in LAMMPS, and an anneal on PET-MAD-S 1.6, 6 runs (100 atoms): 1,115 to 1,192 s each on 4 vCPUs (AMD EPYC).", "r²SCAN+rVV10 relaxation in VASP, 6 runs (100 atoms): 334 to 963 s each on 16 vCPUs (AMD EPYC, Intel Xeon).", "r²SCAN response to a field in VASP, 4 runs (100 atoms): 1,026 to 2,479 s each on 16 vCPUs (AMD EPYC, Intel Xeon).", "r²SCAN+rVV10 force constants in VASP, 4 runs (100 atoms): 378 to 603 s each on 16 vCPUs (AMD EPYC, Intel Xeon).", "r²SCAN+rVV10 elastic constants in VASP, with no result: 772 s on 16 vCPUs (Intel Xeon).", "HSE06 levels in VASP, 4 runs (100 atoms): 124 to 164 s each on 16 vCPUs (AMD EPYC, Intel Xeon).", "r²SCAN optical spectrum in VASP, 4 runs (100 atoms): 409 to 645 s each on 16 vCPUs (AMD EPYC, Intel Xeon).", "r²SCAN+rVV10 elastic constants in VASP, 5 runs (100 atoms): 797 to 1,069 s each on 16 vCPUs (AMD EPYC, Intel Xeon)."]}